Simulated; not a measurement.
{"material": "amorphous Al₀.₈Ge₀.₂O₁.₆ on GaN", "family": "amorphous insulators on GaN and silicon carbide", "design": {"channel": "GaN", "host": "Al", "guest": "Ge", "share": 0.2, "nitrogen": 0}, "what": "one cell of amorphous Al₀.₈Ge₀.₂O₁.₆", "formula": "Al36Ge9O72", "method": "Quenched from the melt with the learned potential PET-MAD, which also gave the vibrations, and relaxed with its cell in r²SCAN (our DFT code). The gap with vibrations is from one snapshot, so its difference from the gap at rest is noisy. A gap is at Γ. It passes over one filled level for every 20 anions, and up to as many empty ones that are spread over fewer than ten atoms. Our DFT code is version 0.2.0, and VASP is version 6.6.1, in our patched build r10. PET-MAD gives forces in two ways, as the gradient of its energy and by a quicker direct prediction, which needn't agree with it. This cell was quenched with the gradient, and the glasses in the method's own check against measurements with the direct forces. The optical permittivity is from r²SCAN in VASP.", "check_against_measurements": {"summary": "Barriers for holes were compared with 18 photoemission values from three groups, mostly of simple oxides on GaN. A change of insulator within one group's values was 0.63 eV off, against 1.03 eV for predicting no change, but among the metal oxides alone it was hardly better than predicting no change. Barriers for electrons failed the same check (1.6 eV off, no better than no change), and oxynitrides, the interface's own dipole and the other properties are unchecked.", "properties": {"barrier for holes": {"bar": "missed, with an error in a change of 0.63 eV, where 0.5 was allowed and predicting no change gives 1.03", "least_change_taken_as_resolved": "0.65 eV"}}, "failed": {"barrier for electrons": "an error in a change of 1.63 eV, against a bar of 0.50 and 1.60 for predicting no change"}}, "known_limit": "Against 12 measured cases on GaN and SiC, ten of this method's conduction edges were within about 0.8 eV, as often high as low. MgO's was about 3 eV too low, and that of an oxide of Al and Ti 1.5 eV too high. So a change in the barrier for electrons between insulators was no better than predicting none.", "caveats": ["By our own rule, a cell is partly crystallised if its cations' strongest Bragg peak is over half a perfect crystal's. Glassy ones have 0.15 to 0.4 of it, and some lie between.", "The hybrid's gaps of these glasses can miss those of real films by about 2 eV either way. Silica's is 9.9 eV against a measured 8.9 (Afanas'ev and Stesmans, 2000), and MgO's barriers on GaN are 2.3 eV for holes and 0.1 for electrons, against a measured 1.2 and 2.8 (Supardan and colleagues, 2019)."], "quench_ps": 14.4, "partly_crystallised": false, "density_g_cm3": 3.538, "optical_permittivity_zz": 2.871, "gap_ev": {"r2scan": 4.031, "hse06": 5.199, "dielectric_dependent_pbe0": 6.977, "dielectric_dependent_pbe0_with_vibrations": 6.745}, "cations": {"Al": {"anions_around": 4.75, "median_bond_angstrom": 1.821}, "Ge": {"anions_around": 4.333, "median_bond_angstrom": 1.791}}, "largest_force_left_ev_angstrom": 0.046, "structure_from_learned_potential": {"lattice_angstrom": [[10.936, 0.0, 0.0], [0.0, 10.936, 0.0], [0.0, 0.0, 10.936]], "sites_fractional": [["O", 0.8912, 0.8049, 0.6233], ["Al", 0.4008, 0.7986, 0.9386], ["O", 0.1961, 0.7787, 0.2837], ["O", 0.2237, 0.3961, 0.16], ["Al", 0.4893, 0.5373, 0.0299], ["O", 0.9454, 0.3203, 0.1321], ["Ge", 0.0421, 0.7222, 0.8219], ["Ge", 0.9393, 0.2419, 0.2965], ["Al", 0.6659, 0.6213, 0.4135], ["O", 0.2191, 0.1731, 0.5229], ["O", 0.344, 0.9571, 0.9336], ["Al", 0.7417, 0.6128, 0.1554], ["O", 0.4356, 0.8082, 0.7759], ["Al", 0.9297, 0.6377, 0.5776], ["O", 0.9851, 0.4919, 0.5299], ["O", 0.6845, 0.3519, 0.1298], ["Al", 0.0819, 0.0727, 0.1109], ["Al", 0.7322, 0.2853, 0.7465], ["O", 0.9798, 0.5997, 0.7311], ["Ge", 0.2775, 0.6808, 0.3735], ["O", 0.4208, 0.2071, 0.0246], ["O", 0.3656, 0.099, 0.2285], ["O", 0.5747, 0.5044, 0.904], ["O", 0.9758, 0.092, 0.9703], ["O", 0.6322, 0.0037, 0.392], ["Al", 0.2961, 0.3136, 0.039], ["O", 0.5891, 0.2636, 0.8239], ["O", 0.0552, 0.9807, 0.5583], ["Al", 0.819, 0.3748, 0.0435], ["O", 0.1705, 0.3792, 0.6518], ["O", 0.8356, 0.5346, 0.0476], ["Al", 0.5512, 0.258, 0.1073], ["O", 0.1942, 0.1814, 0.0354], ["O", 0.2647, 0.4076, 0.9076], ["O", 0.6862, 0.9429, 0.6447], ["O", 0.0492, 0.364, 0.3269], ["O", 0.7015, 0.7026, 0.7631], ["Al", 0.0489, 0.5185, 0.3847], ["Al", 0.0664, 0.429, 0.1643], ["O", 0.722, 0.9202, 0.1714], ["O", 0.5727, 0.9944, 0.8745], ["Ge", 0.4583, 0.2368, 0.7454], ["Al", 0.6734, 0.3866, 0.3055], ["Al", 0.5917, 0.0609, 0.5554], ["O", 0.4878, 0.5868, 0.6679], ["Al", 0.9662, 0.6346, 0.0869], ["Al", 0.1177, 0.9997, 0.7112], ["Ge", 0.9455, 0.2004, 0.8511], ["O", 0.7801, 0.927, 0.9286], ["O", 0.8535, 0.7261, 0.1675], ["O", 0.0887, 0.5409, 0.0281], ["O", 0.6869, 0.1973, 0.581], ["Al", 0.4178, 0.9763, 0.7873], ["O", 0.3431, 0.3382, 0.3789], ["O", 0.3927, 0.6161, 0.2659], ["Al", 0.6346, 0.9478, 0.0222], ["Al", 0.7251, 0.7792, 0.6207], ["O", 0.2146, 0.9709, 0.1277], ["O", 0.4404, 0.412, 0.122], ["O", 0.3162, 0.2039, 0.8003], ["O", 0.2148, 0.5293, 0.3808], ["Al", 0.0085, 0.4223, 0.6789], ["Al", 0.2719, 0.3221, 0.5371], ["O", 0.1928, 0.6795, 0.8366], ["Al", 0.8732, 0.8747, 0.2157], ["Al", 0.4448, 0.7503, 0.6199], ["O", 0.3648, 0.6403, 0.9906], ["O", 0.6197, 0.7441, 0.314], ["O", 0.2302, 0.9879, 0.4073], ["O", 0.0671, 0.1306, 0.2662], ["Ge", 0.6901, 0.0601, 0.2481], ["O", 0.9582, 0.1763, 0.4575], ["Ge", 0.4199, 0.1982, 0.3368], ["O", 0.8152, 0.3052, 0.8999], ["Al", 0.3268, 0.0288, 0.535], ["Al", 0.1027, 0.0961, 0.4325], ["O", 0.2747, 0.9797, 0.6856], ["O", 0.8992, 0.9063, 0.3688], ["O", 0.9661, 0.7463, 0.9611], ["O", 0.5872, 0.7467, 0.5298], ["O", 0.0387, 0.8911, 0.809], ["Al", 0.5033, 0.7391, 0.1983], ["O", 0.5603, 0.2569, 0.2814], ["Al", 0.2741, 0.9219, 0.2686], ["Al", 0.8303, 0.2486, 0.5233], ["O", 0.4856, 0.0889, 0.6846], ["Al", 0.9401, 0.921, 0.9579], ["O", 0.3307, 0.7066, 0.5177], ["Al", 0.2229, 0.5612, 0.9416], ["O", 0.0395, 0.7072, 0.4745], ["O", 0.5801, 0.4746, 0.4329], ["O", 0.7386, 0.5349, 0.2925], ["O", 0.5883, 0.6244, 0.1159], ["Al", 0.3216, 0.0736, 0.0543], ["O", 0.0131, 0.5681, 0.235], ["O", 0.7788, 0.6421, 0.5251], ["Al", 0.5342, 0.4529, 0.5827], ["O", 0.9812, 0.9339, 0.1159], ["O", 0.4494, 0.1316, 0.4751], ["O", 0.5137, 0.8333, 0.0548], ["O", 0.8744, 0.3264, 0.6583], ["Ge", 0.9775, 0.8554, 0.4935], ["O", 0.7995, 0.3165, 0.3783], ["O", 0.082, 0.1479, 0.7619], ["Al", 0.7155, 0.9995, 0.7957], ["O", 0.6085, 0.0982, 0.1101], ["O", 0.4217, 0.3405, 0.617], ["Al", 0.1831, 0.2934, 0.7981], ["O", 0.4263, 0.858, 0.2874], ["O", 0.0318, 0.3491, 0.8347], ["O", 0.6644, 0.4379, 0.6823], ["Al", 0.5407, 0.8592, 0.407], ["O", 0.8165, 0.1257, 0.7716], ["Ge", 0.6186, 0.5704, 0.7705], ["Al", 0.3296, 0.4606, 0.263], ["O", 0.4538, 0.9173, 0.5366], ["O", 0.8301, 0.1289, 0.2384]]}, "structure_after_r2scan": {"lattice_angstrom": [[10.996, -0.146, -0.107], [-0.146, 10.92, -0.004], [-0.107, -0.004, 10.859]], "sites_fractional": [["O", 0.8907, 0.8055, 0.6237], ["Al", 0.3952, 0.7964, 0.9382], ["O", 0.198, 0.7784, 0.2787], ["O", 0.2203, 0.3986, 0.1593], ["Al", 0.4846, 0.536, 0.0307], ["O", 0.9436, 0.3206, 0.1322], ["Ge", 0.0442, 0.7254, 0.8245], ["Ge", 0.9403, 0.2421, 0.2974], ["Al", 0.6641, 0.621, 0.4114], ["O", 0.2218, 0.1723, 0.5247], ["O", 0.3449, 0.9563, 0.9329], ["Al", 0.7402, 0.6101, 0.1512], ["O", 0.4337, 0.806, 0.776], ["Al", 0.9272, 0.6366, 0.5777], ["O", 0.9843, 0.4933, 0.5296], ["O", 0.6838, 0.3505, 0.1271], ["Al", 0.0832, 0.074, 0.1114], ["Al", 0.7345, 0.2845, 0.745], ["O", 0.9831, 0.6015, 0.7315], ["Ge", 0.2797, 0.6833, 0.3707], ["O", 0.4208, 0.2088, 0.0234], ["O", 0.3653, 0.0982, 0.2273], ["O", 0.5648, 0.5019, 0.9032], ["O", 0.9774, 0.0928, 0.9705], ["O", 0.6328, 0.0037, 0.3929], ["Al", 0.2984, 0.3164, 0.0424], ["O", 0.5937, 0.2614, 0.8254], ["O", 0.0568, 0.9812, 0.5577], ["Al", 0.818, 0.3726, 0.0424], ["O", 0.1723, 0.3804, 0.6499], ["O", 0.8323, 0.533, 0.0449], ["Al", 0.5539, 0.2513, 0.1065], ["O", 0.196, 0.1828, 0.0357], ["O", 0.2638, 0.4101, 0.9098], ["O", 0.6855, 0.9416, 0.6456], ["O", 0.05, 0.3662, 0.3289], ["O", 0.7028, 0.7024, 0.767], ["Al", 0.0499, 0.5218, 0.386], ["Al", 0.0653, 0.4308, 0.165], ["O", 0.7218, 0.9175, 0.1705], ["O", 0.5749, 0.9937, 0.8731], ["Ge", 0.46, 0.237, 0.7472], ["Al", 0.674, 0.3859, 0.3057], ["Al", 0.5896, 0.0594, 0.5564], ["O", 0.4897, 0.5845, 0.6659], ["Al", 0.9641, 0.6346, 0.0865], ["Al", 0.1209, 0.0023, 0.7118], ["Ge", 0.9482, 0.2011, 0.8504], ["O", 0.7803, 0.9255, 0.9289], ["O", 0.8524, 0.725, 0.165], ["O", 0.0843, 0.5417, 0.0275], ["O", 0.6876, 0.1967, 0.5817], ["Al", 0.4194, 0.9742, 0.7872], ["O", 0.3428, 0.3385, 0.3791], ["O", 0.3937, 0.6174, 0.2672], ["Al", 0.6345, 0.9448, 0.0209], ["Al", 0.7252, 0.7786, 0.6227], ["O", 0.212, 0.9711, 0.1242], ["O", 0.4348, 0.413, 0.1255], ["O", 0.3172, 0.2079, 0.7991], ["O", 0.215, 0.5311, 0.38], ["Al", 0.0117, 0.4224, 0.6776], ["Al", 0.2727, 0.323, 0.5379], ["O", 0.1939, 0.6855, 0.8449], ["Al", 0.8723, 0.8735, 0.2142], ["Al", 0.4466, 0.7482, 0.6207], ["O", 0.3625, 0.6394, 0.9956], ["O", 0.6185, 0.7457, 0.3152], ["O", 0.2297, 0.9878, 0.4055], ["O", 0.0672, 0.1325, 0.2671], ["Ge", 0.6916, 0.0555, 0.2492], ["O", 0.959, 0.1761, 0.4589], ["Ge", 0.4194, 0.2008, 0.3365], ["O", 0.8195, 0.3044, 0.8981], ["Al", 0.3285, 0.0284, 0.535], ["Al", 0.1036, 0.0961, 0.4323], ["O", 0.2752, 0.978, 0.6849], ["O", 0.8958, 0.906, 0.3689], ["O", 0.9655, 0.7471, 0.961], ["O", 0.5863, 0.7469, 0.5308], ["O", 0.042, 0.8934, 0.8109], ["Al", 0.5034, 0.7396, 0.1964], ["O", 0.5589, 0.2586, 0.2803], ["Al", 0.276, 0.9245, 0.2661], ["Al", 0.8311, 0.2465, 0.5224], ["O", 0.4836, 0.0892, 0.6848], ["Al", 0.9402, 0.9213, 0.9576], ["O", 0.328, 0.7081, 0.5193], ["Al", 0.2194, 0.5612, 0.9459], ["O", 0.0352, 0.7086, 0.4738], ["O", 0.5798, 0.4729, 0.4314], ["O", 0.7367, 0.536, 0.2913], ["O", 0.5873, 0.625, 0.1149], ["Al", 0.3198, 0.0741, 0.0513], ["O", 0.0113, 0.5688, 0.2349], ["O", 0.7753, 0.6403, 0.5272], ["Al", 0.5374, 0.4516, 0.5821], ["O", 0.9801, 0.9349, 0.1172], ["O", 0.4506, 0.1312, 0.4734], ["O", 0.5122, 0.8321, 0.0532], ["O", 0.8751, 0.3274, 0.6575], ["Ge", 0.9758, 0.8553, 0.4938], ["O", 0.7998, 0.3156, 0.3774], ["O", 0.0842, 0.1488, 0.7628], ["Al", 0.7166, 0.9989, 0.7964], ["O", 0.6079, 0.0941, 0.1114], ["O", 0.4242, 0.3392, 0.6167], ["Al", 0.1854, 0.2947, 0.7979], ["O", 0.4265, 0.8583, 0.2859], ["O", 0.036, 0.3495, 0.8331], ["O", 0.666, 0.4388, 0.6853], ["Al", 0.5405, 0.8584, 0.4079], ["O", 0.8194, 0.1241, 0.7701], ["Ge", 0.6179, 0.5691, 0.7735], ["Al", 0.3288, 0.4617, 0.2642], ["O", 0.4561, 0.9183, 0.5367], ["O", 0.8299, 0.1284, 0.2373]]}, "run_times": ["r²SCAN and HSE06 on the channel's crystal in our DFT code (4 atoms): 11 s on 16 vCPUs (Intel Xeon).", "melt and quench of the insulator on the channel with PET-MAD, 10 runs (307 atoms): 769 to 2,313 s each on 16 vCPUs (AMD EPYC, Intel Xeon).", "r²SCAN relaxation of the stack in our DFT code, 10 runs (397 atoms): 311 to 1,126 s each on 16 vCPUs (AMD EPYC, Intel Xeon).", "melt, quench and vibrations of the glass with PET-MAD, on its energy's gradient, 6 runs (117 atoms): 3,536 to 3,741 s each on 4 vCPUs (AMD EPYC).", "r²SCAN relaxation of the glass in our DFT code, 6 runs (117 atoms): 115 to 601 s each on 16 vCPUs (AMD EPYC, Intel Xeon).", "levels of the glass in our DFT code, once with HSE06 and twice with dielectric-dependent PBE0, 6 runs (117 atoms): 158 to 299 s each on 16 vCPUs (AMD EPYC, Intel Xeon)."]}